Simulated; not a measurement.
{"series": "Loss of X from Co(chd)X as a radical, in the gas", "what_changes": "the ligand X", "about": "These values are gathered from the members' own records, and the series may have further members that aren't given here. A pair of members is compared in the methods that have both. The methods disagree on it if two put it in opposite orders, each by more than any stated margin, and it's otherwise too close to tell if one is within that margin. Signs are counted likewise. A percentage is null where the mean size is within the margin. Agreement between methods doesn't show that they're right.", "quantities": [{"quantity": "the reaction's enthalpy at 298 K, in kJ/mol", "methods_and_checks": ["Single points, in Gaussian bases, on PBE0-D3(BJ) structures, with shared vibrational and spin–orbit terms. CCSD(T) is in a triple-zeta basis, with MP2's correction to quadruple zeta. A member may never have been made. The check that follows covers only the members that are marked as within it. On 30 measured transition metals' bond enthalpies (nearly all to F, Cl or methyl, and none of them to Zr or Hf), ωB97M-V is off by a mean of 18 kJ/mol (4.8%), and passes the marks that were set beforehand."], "members": [{"member": "CoCp(chd) (X = Cp)", "note": "ωB97M-V's reaction energy is 88 kJ/mol below CCSD(T)'s 519 (both electronic), so the main value is unsure. The methods disagree on the spin of Co(chd): the broken-symmetry doublet (a mixture of spins, with ⟨S²⟩ = 1.09 in ωB97M-V) is lower in ωB97M(2). Every value is for the quartet. CCSD(T) is unsure for CoCp(chd), whose T1 diagnostic is 0.042. CCSD(T) is unsure for Co(chd), whose T1 diagnostic is 0.069. Its own record has more doubts.", "ωB97M-V": 412.9, "PBE0-D3(BJ)": 393.5, "r²SCAN-D4": 441.9, "ωB97M(2)": 627.9, "CCSD(T)": 501.2}, {"member": "Co(MeCp)(chd) (X = MeCp, methylcyclopentadienyl)", "note": "ωB97M-V's reaction energy is 93 kJ/mol below CCSD(T)'s 516 (both electronic), so the main value is unsure. The methods disagree on the spin of Co(chd): the broken-symmetry doublet (a mixture of spins, with ⟨S²⟩ = 1.09 in ωB97M-V) is lower in ωB97M(2). Every value is for the quartet. CCSD(T) is unsure for Co(MeCp)(chd), whose T1 diagnostic is 0.041. CCSD(T) is unsure for Co(chd), whose T1 diagnostic is 0.069. Its own record has more doubts.", "ωB97M-V": 406.7, "PBE0-D3(BJ)": 386.1, "r²SCAN-D4": 435.2, "ωB97M(2)": 626.3, "CCSD(T)": 499.4}], "agreement": {"margin": 4.0, "all methods": {"on_each_member's_sign": {"agree": 2, "disagree": 0}, "on_each_pair's_order": {"agree": 0, "disagree": 0, "too_close_to_tell": 1}}, "PBE0-D3(BJ) against ωB97M-V": {"on_each_member's_sign": {"agree": 2, "disagree": 0}, "on_each_pair's_order": {"agree": 1, "disagree": 0}, "mean_difference": -20.0, "mean_absolute_difference_as_percent_of_the_mean_size": 4.9, "mean_absolute_difference_in_changes_between_members_as_percent_of_their_mean_size": 19.4}, "r²SCAN-D4 against ωB97M-V": {"on_each_member's_sign": {"agree": 2, "disagree": 0}, "on_each_pair's_order": {"agree": 1, "disagree": 0}, "mean_difference": 28.8, "mean_absolute_difference_as_percent_of_the_mean_size": 7.0, "mean_absolute_difference_in_changes_between_members_as_percent_of_their_mean_size": 8.1}, "ωB97M(2) against ωB97M-V": {"on_each_member's_sign": {"agree": 2, "disagree": 0}, "on_each_pair's_order": {"agree": 0, "disagree": 0, "too_close_to_tell": 1}, "mean_difference": 217.0, "mean_absolute_difference_as_percent_of_the_mean_size": 53.0, "mean_absolute_difference_in_changes_between_members_as_percent_of_their_mean_size": 74.2}, "CCSD(T) against ωB97M-V": {"on_each_member's_sign": {"agree": 2, "disagree": 0}, "on_each_pair's_order": {"agree": 0, "disagree": 0, "too_close_to_tell": 1}, "mean_difference": 90.5, "mean_absolute_difference_as_percent_of_the_mean_size": 22.1, "mean_absolute_difference_in_changes_between_members_as_percent_of_their_mean_size": 71.0}}}]}